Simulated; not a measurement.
{"formula": "MnHfSe3", "space_group": "Ama2", "property": "orbital make-up of the electronic states", "method": {"name": "r²SCAN+rVV10, with Löwdin's projections of the states", "program": "our DFT code", "known_error": "In our tests on 61 crystals, our DFT code and VASP agreed within 0.05 eV on a centre and 1 point on a share nine times in ten, but another choice of orbitals often changes a share by 10 to 60% of itself, and typically moves a centre by 0.1 eV, or by 0.3 for an early metal's d and 0.7 for a metal's p."}, "notes": ["Our DFT code projects the states on free atoms' orbitals, made orthogonal by Löwdin's method, and our own script averages over energy, so counts and shares are approximate.", "A shell's centre is the mean energy of the middle 80% of its filled states, over all its element's atoms, and its marks are the means around their 10% and 90% points. Its count includes its share of the bonds, so a formally empty shell has one too.", "Energies are from the valence-band top, and states are counted down to −12 eV, or −17 for Hf 5d and Se 4p. A shell may have gaps between its marks, so its centre is a mean and needn't be a level. Weight in a distant band can pull a mark far out, and the centre too.", "The shares of the highest filled and the lowest empty state are means over any states that are degenerate with them. Those within 0.3 eV can differ, since a flatter band nearby can outweigh that state.", "The rest of the states lies in shells that aren't named, such as most elements' outer s, or in no orbital, as between the atoms. Most metals' empty p shells aren't projected on, so their neighbours' counts and shares take in part of that weight.", "These states are calculated without spin–orbit coupling, which would split Hf 5d and Se 4p.", "The remaining notes are on the crystal's structure and ground state.", "Without a U, the gap in r²SCAN+rVV10 of a compound with moments on an open d shell can be several times too narrow.", "r²SCAN+rVV10 can choose the wrong magnetic order, or give one to a crystal that really has none."], "caution": "The crystal's structure or ground state is in some doubt; see the notes after the results.", "structure": {"cell": {"a": 3.803, "b": 19.097, "c": 6.582}, "sites": [["Mn", "4b", 0.25, 0.1529, 0], ["Hf", "4b", 0.25, 0.3433, 0.0416], ["Se", "4b", 0.25, 0.0911, 0.3515], ["Se", "4b", 0.25, 0.2494, 0.6852], ["Se", "4b", 0.25, 0.4188, 0.3517]], "relaxed_in": "r²SCAN+rVV10", "starting_structure": "a calculated one from the Alexandria database"}, "values": {"filled_shells": {"Mn 3d": {"electrons_per_atom": 5.3, "centre_eV": -2.95, "lower_mark_eV": -4.1, "upper_mark_eV": -1.0}, "Hf 5d": {"electrons_per_atom": 2.7, "centre_eV": null, "lower_mark_eV": null, "upper_mark_eV": -1.4}, "Se 4p": {"electrons_per_atom": 4.7, "centre_eV": -2.93, "lower_mark_eV": -5.0, "upper_mark_eV": -1.0}}, "shares_within_0.3_eV_of_the_valence_band_top_percent": {"Se 4p": 60, "Mn 3d": 28, "Hf 5d": 9, "the rest": 4}, "shares_within_0.3_eV_of_the_conduction_band_bottom_percent": {"Hf 5d": 66, "Se 4p": 16, "Mn 3d": 8, "the rest": 10}, "shares_of_the_highest_filled_state_percent": {"Se 4p": 59, "Mn 3d": 27, "Hf 5d": 12, "the rest": 3}, "shares_of_the_lowest_empty_state_percent": {"Hf 5d": 67, "Se 4p": 13, "Mn 3d": 9, "the rest": 11}}, "ground_state": {"method": "r²SCAN+rVV10", "program": "our DFT code", "energy_above_hull_meV_per_atom": 92, "magnetic_order": "antiferromagnetic"}, "notes_on_the_results": {"notes": ["Part of Hf 5d lies far down, among the s bands, which pull its lower mark down to −10.7 eV, and can pull its centre too, which comes out at −3.69 eV, so neither is given as a value.", "The remaining notes are on the crystal's structure and ground state.", "The crystal's relaxation moved far from the starting structure.", "A non-collinear magnetic order, of which none was calculated, is likely to be lower.", "In its magnetic order, a distortion strains the crystal by up to 0.3% and shifts atoms by up to 0.03 Å, which is averaged out in the structure that is given."]}, "run_times": {"this_property": ["Our DFT code, r²SCAN+rVV10 single point with density of states (20 atoms, 100 k-points, 648-point k-mesh for the density of states, spin-polarised): 9.1 min on 16 vCPUs (AMD EPYC)."]}}